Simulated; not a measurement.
{"series": "recombinative desorption, as the reaction changes (crystal: Si; face: (001)-2×1; cover of the other sites: none; site: neighbouring atoms of two dimers in one row; site's atoms: Ge and Ge)", "what_changes": "the reaction", "about": "These values are gathered from the members' own records, and the series may have further members that aren't given here. A pair of members is compared in the methods that have both. The methods disagree on it if two put it in opposite orders, each by more than any stated margin, and it's otherwise too close to tell if one is within that margin. Signs are counted likewise. A percentage is null where the mean size is within the margin. Agreement between methods doesn't show that they're right.", "quantities": [{"quantity": "the barrier from the lowest earlier minimum on the surface to the saddle, in eV", "methods_and_checks": ["Plane-wave PAW DFT on slabs in the DFT code, with no zero-point terms. A learned potential proposed the structures, r²SCAN+rVV10 converged them, and any other method is a single point on those. This sort of step missed our check against measurements. Against 6 measured barriers to the desorption of H₂ from Si, Ge and diamond, and of HCl and HBr from Ge, with zero-point terms added and the lowest of our mechanisms for each, r²SCAN+rVV10 was off by 0.33 eV on average (15% of their mean size), and too high in 4. On the same structures the error was 0.34 eV (15%) in HSE06-D3(BJ), 0.43 eV (19%) in rev-vdW-DF2, 0.49 eV (21%) in RPBE. Of 8 differences over 0.3 eV between those cases, r²SCAN+rVV10 had the right sign in 8, and was off by 0.63 eV (39%) on average. Most of the references rest on desorption peaks with an assumed prefactor, and are uncertain by about 15%. The largest misses, on diamond, are each for one mechanism. RPBE has no dispersion term, so can put a state that dispersion binds, as it does a large adsorbed molecule, far too high. The methods' agreement is therefore also counted without it."], "members": [{"member": "Br* + H* → HBr(g), at neighbouring atoms of two dimers in one row (Ge–Br and Ge–H)", "note": "No path was found."}, {"member": "CH₃* + H* → CH₄(g), at neighbouring atoms of two dimers in one row (Ge–CH₃ and Ge–H)", "r²SCAN+rVV10": 2.36, "HSE06-D3(BJ)": 2.39, "rev-vdW-DF2": 1.93, "RPBE": 2.01}, {"member": "Cl* + H* → HCl(g), at neighbouring atoms of two dimers in one row (Ge–Cl and Ge–H)", "note": "Its own record lists a doubt.", "r²SCAN+rVV10": 1.44, "HSE06-D3(BJ)": 1.37, "rev-vdW-DF2": 1.01, "RPBE": 1.06}, {"member": "F* + H* → HF(g), at neighbouring atoms of two dimers in one row (Ge–F and Ge–H)", "note": "Its own record lists a doubt.", "r²SCAN+rVV10": 1.61, "HSE06-D3(BJ)": 1.63, "rev-vdW-DF2": 1.19, "RPBE": 1.29}, {"member": "H* + H* → H₂(g), at neighbouring atoms of two dimers in one row (Ge–H and Ge–H)", "note": "Its own record lists a doubt.", "r²SCAN+rVV10": 1.64, "HSE06-D3(BJ)": 1.71, "rev-vdW-DF2": 1.39, "RPBE": 1.45}, {"member": "I* + H* → HI(g), at neighbouring atoms of two dimers in one row (Ge–I and Ge–H)", "note": "No path was found."}], "agreement": {"margin": 0.03, "all methods but RPBE": {"on_each_member's_sign": {"agree": 4, "disagree": 0}, "on_each_pair's_order": {"agree": 5, "disagree": 0, "too_close_to_tell": 1}}, "all methods": {"on_each_member's_sign": {"agree": 4, "disagree": 0}, "on_each_pair's_order": {"agree": 5, "disagree": 0, "too_close_to_tell": 1}}, "HSE06-D3(BJ) against r²SCAN+rVV10": {"on_each_member's_sign": {"agree": 4, "disagree": 0}, "on_each_pair's_order": {"agree": 5, "disagree": 0, "too_close_to_tell": 1}, "mean_difference": 0.0125, "mean_absolute_difference_as_percent_of_the_mean_size": 2.7, "mean_absolute_difference_in_changes_between_members_as_percent_of_their_mean_size": 15.4}, "rev-vdW-DF2 against r²SCAN+rVV10": {"on_each_member's_sign": {"agree": 4, "disagree": 0}, "on_each_pair's_order": {"agree": 5, "disagree": 0, "too_close_to_tell": 1}, "mean_difference": -0.383, "mean_absolute_difference_as_percent_of_the_mean_size": 21.7, "mean_absolute_difference_in_changes_between_members_as_percent_of_their_mean_size": 19.7}, "RPBE against r²SCAN+rVV10": {"on_each_member's_sign": {"agree": 4, "disagree": 0}, "on_each_pair's_order": {"agree": 5, "disagree": 0, "too_close_to_tell": 1}, "mean_difference": -0.31, "mean_absolute_difference_as_percent_of_the_mean_size": 17.6, "mean_absolute_difference_in_changes_between_members_as_percent_of_their_mean_size": 21.5}}}, {"quantity": "the largest rise on the whole way from the reactants to the products, any desorption included, in eV", "methods_and_checks": ["Plane-wave PAW DFT on slabs in the DFT code, with no zero-point terms. A learned potential proposed the structures, r²SCAN+rVV10 converged them, and any other method is a single point on those. This sort of step missed our check against measurements. Against 6 measured barriers to the desorption of H₂ from Si, Ge and diamond, and of HCl and HBr from Ge, with zero-point terms added and the lowest of our mechanisms for each, r²SCAN+rVV10 was off by 0.33 eV on average (15% of their mean size), and too high in 4. On the same structures the error was 0.34 eV (15%) in HSE06-D3(BJ), 0.43 eV (19%) in rev-vdW-DF2, 0.49 eV (21%) in RPBE. Of 8 differences over 0.3 eV between those cases, r²SCAN+rVV10 had the right sign in 8, and was off by 0.63 eV (39%) on average. Most of the references rest on desorption peaks with an assumed prefactor, and are uncertain by about 15%. The largest misses, on diamond, are each for one mechanism. RPBE has no dispersion term, so can put a state that dispersion binds, as it does a large adsorbed molecule, far too high. The methods' agreement is therefore also counted without it."], "members": [{"member": "Br* + H* → HBr(g), at neighbouring atoms of two dimers in one row (Ge–Br and Ge–H)", "note": "No path was found."}, {"member": "CH₃* + H* → CH₄(g), at neighbouring atoms of two dimers in one row (Ge–CH₃ and Ge–H)", "r²SCAN+rVV10": 2.36, "HSE06-D3(BJ)": 2.39, "rev-vdW-DF2": 1.93, "RPBE": 2.01}, {"member": "Cl* + H* → HCl(g), at neighbouring atoms of two dimers in one row (Ge–Cl and Ge–H)", "note": "Its own record lists a doubt.", "r²SCAN+rVV10": 1.86, "HSE06-D3(BJ)": 1.77, "rev-vdW-DF2": 1.36, "RPBE": 1.06}, {"member": "F* + H* → HF(g), at neighbouring atoms of two dimers in one row (Ge–F and Ge–H)", "note": "Its own record lists a doubt.", "r²SCAN+rVV10": 1.61, "HSE06-D3(BJ)": 1.63, "rev-vdW-DF2": 1.19, "RPBE": 1.29}, {"member": "H* + H* → H₂(g), at neighbouring atoms of two dimers in one row (Ge–H and Ge–H)", "note": "Its own record lists a doubt.", "r²SCAN+rVV10": 1.64, "HSE06-D3(BJ)": 1.71, "rev-vdW-DF2": 1.39, "RPBE": 1.45}, {"member": "I* + H* → HI(g), at neighbouring atoms of two dimers in one row (Ge–I and Ge–H)", "note": "No path was found."}], "agreement": {"margin": 0.03, "all methods but RPBE": {"on_each_member's_sign": {"agree": 4, "disagree": 0}, "on_each_pair's_order": {"agree": 4, "disagree": 0, "too_close_to_tell": 2}}, "all methods": {"on_each_member's_sign": {"agree": 4, "disagree": 0}, "on_each_pair's_order": {"agree": 3, "disagree": 2, "too_close_to_tell": 1}}, "HSE06-D3(BJ) against r²SCAN+rVV10": {"on_each_member's_sign": {"agree": 4, "disagree": 0}, "on_each_pair's_order": {"agree": 5, "disagree": 0, "too_close_to_tell": 1}, "mean_difference": 0.0075, "mean_absolute_difference_as_percent_of_the_mean_size": 2.8, "mean_absolute_difference_in_changes_between_members_as_percent_of_their_mean_size": 19.8}, "rev-vdW-DF2 against r²SCAN+rVV10": {"on_each_member's_sign": {"agree": 4, "disagree": 0}, "on_each_pair's_order": {"agree": 4, "disagree": 0, "too_close_to_tell": 2}, "mean_difference": -0.4, "mean_absolute_difference_as_percent_of_the_mean_size": 21.4, "mean_absolute_difference_in_changes_between_members_as_percent_of_their_mean_size": 30.8}, "RPBE against r²SCAN+rVV10": {"on_each_member's_sign": {"agree": 4, "disagree": 0}, "on_each_pair's_order": {"agree": 3, "disagree": 2, "too_close_to_tell": 1}, "mean_difference": -0.415, "mean_absolute_difference_as_percent_of_the_mean_size": 22.2, "mean_absolute_difference_in_changes_between_members_as_percent_of_their_mean_size": 75.3}}}, {"quantity": "the reaction energy, in eV", "methods_and_checks": ["Plane-wave PAW DFT on slabs in the DFT code, with no zero-point terms. A learned potential proposed the structures, r²SCAN+rVV10 converged them, and any other method is a single point on those. This sort of step missed our check against measurements. Against 6 measured barriers to the desorption of H₂ from Si, Ge and diamond, and of HCl and HBr from Ge, with zero-point terms added and the lowest of our mechanisms for each, r²SCAN+rVV10 was off by 0.33 eV on average (15% of their mean size), and too high in 4. On the same structures the error was 0.34 eV (15%) in HSE06-D3(BJ), 0.43 eV (19%) in rev-vdW-DF2, 0.49 eV (21%) in RPBE. Of 8 differences over 0.3 eV between those cases, r²SCAN+rVV10 had the right sign in 8, and was off by 0.63 eV (39%) on average. Most of the references rest on desorption peaks with an assumed prefactor, and are uncertain by about 15%. The largest misses, on diamond, are each for one mechanism. RPBE has no dispersion term, so can put a state that dispersion binds, as it does a large adsorbed molecule, far too high. The methods' agreement is therefore also counted without it."], "members": [{"member": "Br* + H* → HBr(g), at neighbouring atoms of two dimers in one row (Ge–Br and Ge–H)", "note": "Its own record lists a doubt.", "r²SCAN+rVV10": 2.04, "HSE06-D3(BJ)": 2.0, "rev-vdW-DF2": 1.54, "RPBE": 1.18}, {"member": "CH₃* + H* → CH₄(g), at neighbouring atoms of two dimers in one row (Ge–CH₃ and Ge–H)", "r²SCAN+rVV10": 0.88, "HSE06-D3(BJ)": 0.81, "rev-vdW-DF2": 0.38, "RPBE": 0.04}, {"member": "Cl* + H* → HCl(g), at neighbouring atoms of two dimers in one row (Ge–Cl and Ge–H)", "note": "Its own record lists a doubt.", "r²SCAN+rVV10": 1.86, "HSE06-D3(BJ)": 1.77, "rev-vdW-DF2": 1.36, "RPBE": 1.03}, {"member": "F* + H* → HF(g), at neighbouring atoms of two dimers in one row (Ge–F and Ge–H)", "note": "Its own record lists a doubt.", "r²SCAN+rVV10": 1.54, "HSE06-D3(BJ)": 1.3, "rev-vdW-DF2": 1.02, "RPBE": 0.79}, {"member": "H* + H* → H₂(g), at neighbouring atoms of two dimers in one row (Ge–H and Ge–H)", "note": "Its own record lists a doubt.", "r²SCAN+rVV10": 1.22, "HSE06-D3(BJ)": 1.14, "rev-vdW-DF2": 0.68, "RPBE": 0.53}, {"member": "I* + H* → HI(g), at neighbouring atoms of two dimers in one row (Ge–I and Ge–H)", "note": "Its own record lists a doubt.", "r²SCAN+rVV10": 2.18, "HSE06-D3(BJ)": 2.19, "rev-vdW-DF2": 1.67, "RPBE": 1.28}], "agreement": {"margin": 0.03, "all methods but RPBE": {"on_each_member's_sign": {"agree": 6, "disagree": 0}, "on_each_pair's_order": {"agree": 15, "disagree": 0}}, "all methods": {"on_each_member's_sign": {"agree": 6, "disagree": 0}, "on_each_pair's_order": {"agree": 15, "disagree": 0}}, "HSE06-D3(BJ) against r²SCAN+rVV10": {"on_each_member's_sign": {"agree": 6, "disagree": 0}, "on_each_pair's_order": {"agree": 15, "disagree": 0}, "mean_difference": -0.085, "mean_absolute_difference_as_percent_of_the_mean_size": 5.5, "mean_absolute_difference_in_changes_between_members_as_percent_of_their_mean_size": 15.2}, "rev-vdW-DF2 against r²SCAN+rVV10": {"on_each_member's_sign": {"agree": 6, "disagree": 0}, "on_each_pair's_order": {"agree": 15, "disagree": 0}, "mean_difference": -0.512, "mean_absolute_difference_as_percent_of_the_mean_size": 31.6, "mean_absolute_difference_in_changes_between_members_as_percent_of_their_mean_size": 2.9}, "RPBE against r²SCAN+rVV10": {"on_each_member's_sign": {"agree": 6, "disagree": 0}, "on_each_pair's_order": {"agree": 15, "disagree": 0}, "mean_difference": -0.812, "mean_absolute_difference_as_percent_of_the_mean_size": 50.1, "mean_absolute_difference_in_changes_between_members_as_percent_of_their_mean_size": 15.0}}}]}